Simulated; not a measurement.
{"formula": "CoPdO4", "space_group": "P2_1/c", "property": "magnetocrystalline anisotropy and orbital moments", "method": {"name": "r²SCAN with spin–orbit coupling, by second variation with a local stand-in for r²SCAN's exchange–correlation kernel in the spins' response", "program": "dft", "known_error": "On 20 ferromagnetic metals in our tests, given their measured structures and orders, it had the measured easy direction for 15 and the anisotropy constant within a factor of two for 10, but another order can reverse its sign."}, "notes": ["The finest k-mesh has 2,800 points, with 73 empty bands and a smearing of 0.1 eV.", "An element's sites are numbered as they come in the structure.", "The remaining notes are on the crystal's structure and ground state.", "r²SCAN+U can choose the wrong magnetic order, or give one to a crystal that really has none."], "caution": "The crystal's structure or ground state is in some doubt; see the notes after the results.", "structure": {"cell": {"a": 5.177, "b": 4.516, "c": 5.174, "beta": 110.26}, "sites": [["Co", "2a", 0, 0, 0], ["Pd", "2d", 0.5, 0, 0.5], ["O", "4e", 0.1219, 0.1669, 0.3561], ["O", "4e", 0.3578, 0.6446, 0.6201]], "relaxed_in": "r²SCAN+U (U = 2.3 eV on Co)", "starting_structure": "a calculated one from the Alexandria database"}, "values": {"anisotropy_constant_MJ_per_m3": null}, "ground_state": {"method": "r²SCAN+U", "program": "dft", "energy_above_hull_meV_per_atom": 99, "magnetic_order": "ferromagnetic"}, "notes_on_the_results": {"notes": ["None of the figures below is given as a value, since it is an oxide or a halide that comes out as a metal, which is often false and then spoils the anisotropy.", "Spin–orbit coupling is added to the collinear state by second variation. In r²SCAN the spin moments within atomic spheres are Co 0.54, Pd 0.03, O1 0.14, O2 0.04 μB. This calculation leaves out the U, so its moments and gap differ from the ground state's. The net spin moment gives μ₀M = 0.21 T.", "The easiest direction comes out as b. Spins along [−0.78 0 1] cost 0.081 meV per magnetic atom more, and along [1 0 0.89], the hardest, 0.364. The barrier between the first two is K = 0.229 MJ/m³, to within about 0.161 from the k-points and their smearing.", "Orbital moments within atomic spheres, in second variation, with the spins along b and then along [−0.78 0 1], and positive where parallel to the atom's spin: Co 0.033 and 0.016; Pd 0.008 and −0.001; O1 0.003 and 0.002 μB.", "The remaining notes are on the crystal's structure and ground state.", "The crystal comes out as a metal with its U, which suits insulators: a U favours moments, and an order of charges or orbitals that would open a gap can be missed."]}, "run_times": {"this_property": ["r²SCAN single point with force-theorem magnetic anisotropy, 2 runs (12 atoms, 350 k-points, spin-polarised): 82 s and 4.0 min (2,800-point k-mesh for the non-self-consistent bands) on 16 vCPUs (Intel Xeon).", "pymatgen, Ewald sums of magnetic dipoles: 1 s on 4 vCPUs (AMD EPYC).", "Together these used 86 vCPU-minutes."]}}